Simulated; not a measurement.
{"series": "The size of In on a site of Ti in metals", "what_changes": "the host", "about": "These values are gathered from the members' own records, and the series may have further members that aren't given here. A pair of members is compared in the methods that have both. The methods disagree on it if two put it in opposite orders, each by more than any stated margin, and it's otherwise too close to tell if one is within that margin. Signs are counted likewise. A percentage is null where the mean size is within the margin. Agreement between methods doesn't show that they're right.", "quantities": [{"quantity": "the relaxation volume, in Å³", "methods_and_checks": ["Plane-wave PAW DFT, from supercells' stresses, with each method on its own lattice. On about 4×4×4 k-points the main method (PBEsol, or RPBE in Fe, Co and Ni) missed 63 measured volumes of solutes and vacancies in elemental metals by just over 25% of their mean size on average, with every clear sign right, which narrowly fails a mark that was set beforehand. It was worst in iron and for both vacancies that were checked, whose contractions came out about twice the measured ones. No compound was checked. The series' departures from straight lines depend on the k-mesh, and are unsure."], "members": [{"member": "C54 TiSi2", "PBEsol": 9.6, "r²SCAN": 10.6, "RPBE": 11.3}, {"member": "rock-salt TiC", "PBEsol": 7.3, "r²SCAN": 7.4, "RPBE": 7.9}, {"member": "rock-salt TiN", "PBEsol": 6.9, "r²SCAN": 6.8, "RPBE": 7.5}], "agreement": {"margin": 0.7, "all methods": {"on_each_member's_sign": {"agree": 3, "disagree": 0}, "on_each_pair's_order": {"agree": 2, "disagree": 0, "too_close_to_tell": 1}}, "r²SCAN against PBEsol": {"on_each_member's_sign": {"agree": 3, "disagree": 0}, "on_each_pair's_order": {"agree": 2, "disagree": 0, "too_close_to_tell": 1}, "mean_difference": 0.333, "mean_absolute_difference_as_percent_of_the_mean_size": 5.0, "mean_absolute_difference_in_changes_between_members_as_percent_of_their_mean_size": 40.7}, "RPBE against PBEsol": {"on_each_member's_sign": {"agree": 3, "disagree": 0}, "on_each_pair's_order": {"agree": 2, "disagree": 0, "too_close_to_tell": 1}, "mean_difference": 0.967, "mean_absolute_difference_as_percent_of_the_mean_size": 12.2, "mean_absolute_difference_in_changes_between_members_as_percent_of_their_mean_size": 40.7}}}]}